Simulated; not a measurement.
{"material": "amorphous Hf₄₀Ta₂₃Te₃₇ oxide", "nominal_atomic_percent": {"Hf": 12.84, "O": 67.9, "Ta": 7.38, "Te": 11.88}, "how_its_cells_were_made": "The learned potential PET-MAD-S 1.6 cooled 6 melts of about 102 atoms (starting temperature 4200 to 4500 K) at 93 to 98 K/ps, with its pressure corrected to DFT's, to 45% of their starting temperature, and then to 300 K in a few ps. VASP, in r²SCAN+rVV10 without spin, then relaxed each glass's atoms and volume at 0 K. Springs kept the hot anions from pairing. So fast a quench leaves more disorder than a real glass has, and the composition may really crystallise or unmix.", "cell": "Number 2 of 6. One cell's values scatter about the glass's.", "atoms_in_the_cell": {"Hf": 13, "O": 70, "Ta": 8, "Te": 12}, "structure": {"method": "A learned potential's quench, last relaxed in r²SCAN+rVV10 by our DFT code.", "cubic_cell_side_angstrom": 11.261, "positions_angstrom": {"Hf": [[0.07, 1.24, 6.98], [11.14, 0.92, 10.4], [9.14, 10.11, 1.17], [5.8, 8.64, 11.21], [10.2, 3.91, 8.64], [10.13, 11.06, 4.09], [11.15, 6.81, 7.92], [2.35, 2.29, 1.0], [11.05, 4.36, 5.22], [4.94, 5.66, 2.29], [2.67, 5.1, 6.99], [6.86, 8.2, 3.2], [2.67, 1.91, 8.89]], "O": [[0.89, 2.44, 5.58], [9.44, 5.72, 8.62], [10.74, 6.61, 5.83], [0.61, 0.59, 3.56], [4.28, 0.78, 9.18], [10.17, 4.37, 1.4], [9.58, 0.71, 5.87], [5.75, 3.43, 9.68], [6.14, 10.2, 9.91], [8.28, 0.77, 8.2], [2.04, 9.38, 2.28], [2.16, 0.53, 7.34], [5.0, 9.19, 3.49], [7.21, 1.05, 5.15], [9.28, 0.67, 2.43], [11.09, 7.13, 9.98], [4.18, 8.11, 9.96], [7.32, 9.3, 1.38], [0.29, 8.79, 7.54], [2.86, 0.82, 2.29], [10.89, 11.14, 8.61], [5.72, 7.41, 1.6], [6.94, 7.42, 10.03], [6.05, 4.27, 1.05], [9.07, 6.22, 0.17], [4.1, 9.81, 7.52], [0.02, 7.69, 1.27], [5.57, 3.93, 3.56], [7.12, 3.42, 5.88], [6.94, 5.82, 6.29], [2.0, 6.74, 8.11], [6.4, 6.23, 3.67], [0.18, 5.48, 3.55], [3.24, 3.29, 7.56], [8.05, 2.46, 0.78], [10.12, 9.52, 2.81], [9.07, 0.27, 10.92], [7.95, 3.47, 3.02], [0.45, 4.78, 7.32], [1.59, 3.01, 2.93], [3.3, 6.35, 3.2], [1.9, 0.99, 10.66], [7.53, 10.08, 3.92], [3.95, 5.34, 9.03], [0.05, 2.02, 0.93], [11.25, 10.42, 0.43], [9.83, 9.18, 5.32], [4.41, 9.94, 0.93], [5.16, 0.44, 3.35], [9.22, 8.04, 8.06], [9.11, 4.91, 4.88], [0.08, 4.55, 10.19], [2.73, 3.41, 10.43], [4.24, 5.86, 0.21], [4.46, 2.25, 0.58], [1.36, 5.49, 1.24], [4.22, 6.21, 6.22], [9.19, 8.93, 10.76], [6.33, 8.29, 5.42], [2.01, 4.77, 5.08], [9.62, 2.42, 9.95], [9.9, 2.89, 6.82], [0.46, 10.79, 5.88], [3.43, 4.11, 1.82], [0.59, 2.26, 8.72], [10.35, 2.91, 3.79], [7.93, 3.39, 8.3], [2.99, 10.67, 4.78], [8.73, 7.32, 3.61], [6.06, 1.88, 7.44]], "Ta": [[10.97, 5.77, 0.29], [7.35, 4.77, 4.57], [8.8, 7.33, 9.95], [8.13, 1.83, 6.68], [9.79, 2.68, 2.07], [4.49, 3.98, 10.95], [1.99, 5.03, 3.0], [3.78, 10.32, 2.58]], "Te": [[2.28, 10.05, 6.43], [3.01, 6.67, 9.98], [2.06, 1.59, 4.18], [6.1, 3.74, 7.78], [1.2, 8.97, 0.62], [6.05, 10.84, 4.79], [9.91, 9.71, 7.36], [5.47, 10.92, 8.3], [7.92, 1.62, 10.23], [10.47, 7.68, 4.18], [5.75, 7.19, 6.78], [6.35, 2.72, 2.19]]}}, "density": {"method": "The volume that VASP's r²SCAN+rVV10 gave after the learned potential's quench.", "known_error": "It was 4% from the measured density (root mean square) in 45 oxide glasses and dense films.", "g_per_cm3": 7.46}, "thermal_conductivity": {"method": "Calculated by the harmonic theory of Allen and Feldman, in r²SCAN+rVV10 without spin, by our plane-wave PAW DFT code. That relaxed the cell's atoms again at its volume, to 0.003 eV/Å, and found its force constants by perturbation theory, at 500 eV and Γ. They were interpolated to 4×4×4 wavevectors, with the long-ranged forces of the Born charges. A mode's diffusivity sums its couplings to the others by the heat flux, and we gave that sum's delta function a Gaussian's standard deviation of 1 meV, which is four spacings of the lower half of the modes. The modes have Bose–Einstein statistics, and the structure is frozen at every temperature. Anharmonicity, the long free paths of sound waves, any electrons' heat and a film's interfaces are left out.", "known_error": "It usually reads low, and it failed its check on films. For about 55 bulk oxide glasses at room temperature, it gave a median 0.8 of the measured value, and 0.65 to 1.1 for eight in ten. About a quarter of those were measured as diffusivities, which we multiplied by our own heat capacities. For 19 oxide and nitride films the median was 0.8 too, but that range was 0.5 to 1.6, and it predicted the changes between one laboratory's films no better than assuming none. In–Zn and In–Ga–Zn oxides read 0.45 to 0.75, and no oxide of Hf or Zr could be checked. Other temperatures are nearly unchecked, and the cold values can be much lower still, as Si₃N₄'s was at 100 K.", "at_300_k_w_per_m_k": 0.663, "along_x_y_and_z_at_300_k_w_per_m_k": [0.587, 0.675, 0.728], "by_temperature_w_per_m_k": {"100 K": 0.332, "150 K": 0.454, "200 K": 0.546, "250 K": 0.614, "300 K": 0.663, "400 K": 0.726, "500 K": 0.761, "600 K": 0.783}}, "dielectric_response": {"method": "Perturbation theory in r²SCAN+rVV10 by our DFT code, on a shifted 2×2×2 mesh, with the ions' part from the harmonic modes at Γ. One soft mode can dominate that part in a cell.", "known_error": "These weren't themselves checked against measurements. In 356 oxide cells both constants were a median 2% above those of a method in VASP, whose static constant erred by about 25% against measured oxides. That one was 1.6 to 1.8 times too high for five of nine films with much La or Zr, and only 0.4 to 0.6 of the four highest measured constants, those of Nb₂O₅, SrTa₂O₆, LaLuO₃ and a bismuth borate.", "electronic_dielectric_constant": 4.47, "static_dielectric_constant": 21.3, "mean_born_charges_e": {"Hf": 5.29, "O": -2.41, "Ta": 6.05, "Te": 4.3}}, "run_times": ["r²SCAN+rVV10 relaxation, perturbation theory with a field and Allen–Feldman sums in our DFT code (103 atoms): 793 s on 16 vCPUs (AMD EPYC)."]}